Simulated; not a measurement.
{"material": "NiSb on SiGe(001)", "family": "metallic compounds on silicon and germanium", "design": {"semiconductor": "SiGe", "face": "(001)", "contact": "NiSb"}, "name": "NiSb on SiGe(001)", "semiconductor": "SiGe", "semiconductor_face": "(001)", "contact": "NiSb", "contact_structure": "NiAs type", "contact_space_group": "P6_3/mmc", "spin": "none, so any magnetic order is left out", "terminating_element": null, "segregated_element": null, "method": "Periodic cells of alternating semiconductor and contact, each with two interfaces and its own orientation of the contact, which takes the strain. The learned potential PET-MAD chose each cell's endings and arrangement. Our DFT code then relaxed all but the semiconductor's middle in r²SCAN (PAW, 480 eV). A barrier joins r²SCAN's Fermi level to the bulk's HSE06 band edges through the electrostatic potential in that middle, with spin–orbit coupling in the valence edge. It and the interface energy are means of the cell's two interfaces. The interface energy is against the bulk semiconductor and the strained contact, whose strain energy is the learned potential's, at the chemical potentials given, which are in the middle of any range that is left free, and against the pure element for any added atoms. That with no reservoir has each cell at the potentials that favour it least, of those that the two crystals allow. A relaxation has settled once its forces are under 0.12 eV/Å and the next step promises under 0.03 eV, or once they are under 0.35 eV/Å and two steps have gained under 0.03 eV.", "check_against_measurements": {"summary": "This method failed its comparison with measurements on such contacts. Against published barriers of 12 compound contacts on Si and Ge, half of them sputtered nitrides and most with one reading, it was 0.30 eV off (root mean square). The difference between two contacts was 0.36 eV off, which is worse than the 0.26 eV of predicting none, and had the right sign in only 7 of 18 pairs that differ by 0.2 eV or more. Three of the nitrides, including the worst miss, had an amorphous layer at the interface, which the calculation lacks, but it fails without them too. SiGe and interface energies are unchecked. So these values are this method's, and aren't known to be a real contact's.", "properties": {}}, "notes": ["every interface is clean and at 0 K; the search lets the outer 3 to 4 Å of each crystal mix, which for a reactive metal can take up most or all of the contact, as that may be only 11 Å thick", "the search is short and can miss the lowest arrangement, and the barriers have no image lowering or band bending", "the k-mesh is shifted to leave out the zone's centre, so states at a band's very edge aren't sampled; a negative barrier means that the Fermi level lies in the band, and its size is rough", "VASP supplied the band edges' small steps from the k-mesh to the true extrema, and the spin–orbit shift", "SiGe is an ordered crystal, which stands for the alloy with equal parts"], "caution": "Some of these results are doubtful; see the notes after them.", "electron_barrier_eV": 0.81, "hole_barrier_eV": 0.23, "hse06_band_gap_eV": 1.03, "interface_energy_J_per_m2": 0.75, "interface_energy_with_no_reservoir_J_per_m2": 0.83, "values_are": "means over the cells", "cells_without_a_result": 0, "barrier_standard_error_eV": 0.1, "barrier_standard_error_is": "from the 0.14 eV by which such a contact's cells usually scatter", "chemical_potentials_against_the_elements_eV": {"Si": 0.01, "Ge": 0.01, "Ni": -0.25, "Sb": -0.25}, "cells": [{"contact_face": "(10-11)", "contact_strains_percent": [-0.2, -4.3], "area_angstrom2": 92.2, "formula": "Ge54Ni36Sb32Si54", "electron_barrier_eV": 0.77, "hole_barrier_eV": 0.26, "interface_energy_J_per_m2": 0.66, "k_mesh": [4, 2, 1], "largest_force_eV_per_angstrom": 0.031, "relaxation_settled": true, "thickest_mixed_layer_angstrom": 0.0, "contact_atoms": 68, "contact_atoms_over_3.6_angstrom_from_the_semiconductors": 44, "structure_from_the_learned_potential": {"lattice_angstrom": [[7.841, 0.0, 0.0], [0.0, 11.762, 0.0], [-1.957, -4.521, 37.395]], "species": ["Ni", "Ni", "Ni", "Ni", "Sb", "Sb", "Sb", "Ni", "Ni", "Sb", "Ni", "Ni", "Sb", "Sb", "Sb", "Sb", "Ni", "Ni", "Ni", "Ni", "Si", "Si", "Si", "Si", "Si", "Si", "Ge", "Ge", "Ge", "Ge", "Ge", "Ge", "Si", "Si", "Si", "Si", "Si", "Si", "Ge", "Ge", "Ge", "Ge", "Ge", "Ge", "Si", "Si", "Si", "Si", "Si", "Si", "Ge", "Ge", "Ge", "Ge", "Ge", "Ge", "Si", "Si", "Si", "Si", "Si", "Si", "Ge", "Ge", "Ge", "Ge", "Ge", "Ge", "Si", "Si", "Si", "Si", "Si", "Si", "Ge", "Ge", "Ge", "Ge", "Ge", "Ge", "Si", "Si", "Si", "Si", "Si", "Si", "Ge", "Ge", "Ge", "Ge", "Ge", "Ge", "Si", "Si", "Si", "Si", "Si", "Si", "Ge", "Ge", "Ge", "Ge", "Ge", "Ge", "Si", "Si", "Si", "Si", "Si", "Si", "Ge", "Ge", "Ge", "Ge", "Ge", "Ge", "Si", "Si", "Si", "Si", "Si", "Si", "Ge", "Ge", "Ge", "Ge", "Ge", "Ge", "Ni", "Ni", "Ni", "Ni", "Sb", "Sb", "Sb", "Sb", "Ni", "Ni", "Sb", "Ni", "Ni", "Sb", "Sb", "Sb", "Ni", "Ni", "Ni", "Ni", "Sb", "Sb", "Sb", "Sb", "Ni", "Ni", "Ni", "Ni", "Sb", "Sb", "Sb", "Sb", "Ni", "Ni", "Ni", "Ni", "Sb", "Sb", "Sb", "Sb", "Ni", "Ni", "Ni", "Ni", "Sb", "Sb", "Sb", "Sb"], "cartesian_positions_angstrom": [[1.958, 8.002, -15.82], [5.88, 8.036, -15.791], [7.805, 2.109, -15.727], [3.954, 2.11, -15.727], [7.827, 4.375, -14.597], [3.936, 4.376, -14.597], [1.959, 10.183, -14.518], [1.962, 5.958, -14.531], [5.882, 5.972, -14.508], [5.88, 10.206, -14.353], [0.029, 0.104, -14.122], [3.893, 0.104, -14.122], [3.923, 7.536, -14.149], [7.839, 7.535, -14.146], [1.961, 1.746, -14.027], [5.881, 1.682, -13.948], [1.961, 4.011, -13.016], [5.882, 3.982, -12.985], [3.859, 9.732, -12.795], [0.058, 9.734, -12.796], [0.726, 0.036, -11.888], [3.197, 0.038, -11.887], [3.903, 3.892, -11.799], [0.017, 3.891, -11.799], [3.148, 7.868, -11.598], [0.768, 7.87, -11.596], [3.872, 1.9, -10.444], [0.055, 1.899, -10.445], [0.041, 5.876, -10.422], [3.877, 5.878, -10.424], [3.883, 9.888, -10.404], [0.036, 9.889, -10.403], [5.883, 1.893, -9.119], [5.88, 9.817, -9.082], [5.88, 5.937, -9.088], [1.963, 1.975, -8.992], [1.96, 9.835, -8.981], [1.96, 5.85, -8.965], [5.882, 3.91, -7.729], [5.882, 7.861, -7.654], [5.883, 11.756, -7.648], [1.96, 7.842, -7.616], [1.96, 3.907, -7.582], [1.962, 0.028, -7.591], [3.931, 0.001, -6.236], [3.951, 3.917, -6.258], [3.924, 7.848, -6.244], [-0.008, 0.0, -6.235], [-0.03, 3.917, -6.256], [-0.004, 7.848, -6.243], [3.921, 1.96, -4.852], [3.921, 5.881, -4.852], [3.921, 9.802, -4.852], [0.0, 1.96, -4.852], [0.0, 5.881, -4.852], [0.0, 9.802, -4.852], [5.881, 9.802, -3.465], [5.881, 1.96, -3.465], [5.881, 5.881, -3.465], [1.96, 9.802, -3.465], [1.96, 1.96, -3.465], [1.96, 5.881, -3.465], [5.881, 0.0, -2.079], [5.881, 3.921, -2.079], [5.881, 7.841, -2.079], [1.96, 0.0, -2.079], [1.96, 3.921, -2.079], [1.96, 7.841, -2.079], [0.0, 7.841, -0.693], [0.0, 0.0, -0.693], [0.0, 3.921, -0.693], [3.921, 7.841, -0.693], [3.921, 0.0, -0.693], [3.921, 3.921, -0.693], [0.0, 9.802, 0.693], [0.0, 1.96, 0.693], [0.0, 5.881, 0.693], [3.921, 9.802, 0.693], [3.921, 1.96, 0.693], [3.921, 5.881, 0.693], [1.96, 5.881, 2.079], [1.96, 9.802, 2.079], [1.96, 1.96, 2.079], [5.881, 5.881, 2.079], [5.881, 9.802, 2.079], [5.881, 1.96, 2.079], [1.96, 7.841, 3.465], [1.96, 0.0, 3.465], [1.96, 3.921, 3.465], [5.881, 7.841, 3.465], [5.881, 0.0, 3.465], [5.881, 3.921, 3.465], [3.921, 3.921, 4.852], [3.921, 7.841, 4.852], [3.921, 0.0, 4.852], [7.841, 3.921, 4.852], [7.841, 7.841, 4.852], [7.841, 0.0, 4.852], [3.918, 5.87, 6.251], [3.895, 9.805, 6.245], [3.912, 1.963, 6.239], [7.845, 5.87, 6.25], [7.866, 9.805, 6.244], [7.85, 1.963, 6.239], [5.88, 9.817, 7.576], [5.88, 1.944, 7.607], [5.881, 5.864, 7.639], [1.959, 1.981, 7.653], [1.96, 5.844, 7.661], [1.959, 9.811, 7.701], [5.883, 7.879, 8.95], [5.882, 11.745, 8.981], [5.879, 3.877, 9.02], [1.962, 7.789, 9.059], [1.96, 0.059, 9.084], [1.959, 3.902, 9.115], [3.961, 7.876, 10.4], [7.804, 7.876, 10.4], [3.964, 0.038, 10.423], [7.797, 0.039, 10.424], [3.954, 3.836, 10.489], [7.802, 3.837, 10.487], [4.631, 5.908, 11.584], [7.13, 5.908, 11.584], [3.937, 9.83, 11.781], [7.822, 9.83, 11.782], [4.573, 1.864, 11.88], [7.182, 1.864, 11.882], [3.927, 3.986, 12.831], [7.835, 3.985, 12.83], [1.958, 9.736, 13.105], [5.879, 9.715, 13.136], [1.959, 0.268, 14.044], [5.88, 0.203, 14.159], [3.913, 6.17, 14.223], [0.006, 6.171, 14.219], [7.816, 1.853, 14.225], [3.944, 1.853, 14.226], [1.959, 3.509, 14.442], [1.96, 7.738, 14.593], [5.881, 7.754, 14.622], [5.88, 3.534, 14.564], [0.013, 9.334, 14.697], [3.906, 9.333, 14.695], [3.881, 11.6, 15.824], [0.036, 11.602, 15.826], [5.88, 5.702, 15.887], [1.959, 5.675, 15.875], [7.848, 2.087, 16.938], [3.914, 2.085, 16.933], [1.96, 7.909, 17.164], [5.882, 7.921, 17.181], [1.962, 3.679, 17.228], [5.881, 3.68, 17.253], [3.922, 9.562, 17.35], [0.001, 9.565, 17.353], [7.843, 5.3, 17.57], [3.919, 5.298, 17.576], [1.961, 11.187, 17.5], [5.88, 11.192, 17.482], [3.917, 7.522, 18.816], [7.845, 7.532, 18.819], [5.877, 1.658, 18.659], [1.966, 1.667, 18.664], [1.966, 3.893, 19.899], [5.878, 3.89, 19.901], [3.923, 9.761, 19.986], [7.843, 9.757, 20.002], [3.923, 5.512, 20.256], [0.003, 5.507, 20.209], [5.882, 11.382, 20.128], [1.964, 11.384, 20.129], [1.969, 7.11, 20.539], [5.875, 7.11, 20.537], [3.923, 1.279, 20.315], [7.842, 1.262, 20.299]]}, "structure_relaxed_in_r2scan": {"lattice_angstrom": [[7.841, 0.0, 0.0], [0.0, 11.762, 0.0], [-1.958, -4.558, 37.367]], "species": ["Ni", "Ni", "Ni", "Ni", "Sb", "Sb", "Sb", "Ni", "Ni", "Sb", "Ni", "Ni", "Sb", "Sb", "Sb", "Sb", "Ni", "Ni", "Ni", "Ni", "Si", "Si", "Si", "Si", "Si", "Si", "Ge", "Ge", "Ge", "Ge", "Ge", "Ge", "Si", "Si", "Si", "Si", "Si", "Si", "Ge", "Ge", "Ge", "Ge", "Ge", "Ge", "Si", "Si", "Si", "Si", "Si", "Si", "Ge", "Ge", "Ge", "Ge", "Ge", "Ge", "Si", "Si", "Si", "Si", "Si", "Si", "Ge", "Ge", "Ge", "Ge", "Ge", "Ge", "Si", "Si", "Si", "Si", "Si", "Si", "Ge", "Ge", "Ge", "Ge", "Ge", "Ge", "Si", "Si", "Si", "Si", "Si", "Si", "Ge", "Ge", "Ge", "Ge", "Ge", "Ge", "Si", "Si", "Si", "Si", "Si", "Si", "Ge", "Ge", "Ge", "Ge", "Ge", "Ge", "Si", "Si", "Si", "Si", "Si", "Si", "Ge", "Ge", "Ge", "Ge", "Ge", "Ge", "Si", "Si", "Si", "Si", "Si", "Si", "Ge", "Ge", "Ge", "Ge", "Ge", "Ge", "Ni", "Ni", "Ni", "Ni", "Sb", "Sb", "Sb", "Sb", "Ni", "Ni", "Sb", "Ni", "Ni", "Sb", "Sb", "Sb", "Ni", "Ni", "Ni", "Ni", "Sb", "Sb", "Sb", "Sb", "Ni", "Ni", "Ni", "Ni", "Sb", "Sb", "Sb", "Sb", "Ni", "Ni", "Ni", "Ni", "Sb", "Sb", "Sb", "Sb", "Ni", "Ni", "Ni", "Ni", "Sb", "Sb", "Sb", "Sb"], "cartesian_positions_angstrom": [[1.96, 8.016, -15.824], [5.877, 8.063, -15.766], [7.804, 2.14, -15.701], [3.956, 2.144, -15.695], [7.819, 4.389, -14.575], [3.939, 4.394, -14.569], [1.959, 10.185, -14.506], [1.958, 5.949, -14.543], [5.88, 5.981, -14.484], [5.878, 10.213, -14.312], [0.034, 0.113, -14.155], [3.884, 0.115, -14.154], [3.908, 7.537, -14.143], [7.85, 7.535, -14.14], [1.958, 1.749, -13.999], [5.881, 1.671, -13.901], [1.958, 4.023, -13.014], [5.879, 3.991, -12.969], [3.834, 9.745, -12.793], [0.082, 9.746, -12.794], [0.725, 0.048, -11.876], [3.189, 0.046, -11.875], [3.896, 3.862, -11.79], [0.02, 3.862, -11.79], [3.146, 7.872, -11.583], [0.767, 7.871, -11.58], [3.872, 1.891, -10.43], [0.044, 1.892, -10.43], [0.031, 5.869, -10.451], [3.884, 5.871, -10.452], [3.878, 9.878, -10.404], [0.038, 9.876, -10.404], [5.878, 1.882, -9.097], [5.878, 9.81, -9.072], [5.878, 5.921, -9.092], [1.958, 1.968, -8.981], [1.958, 9.841, -8.974], [1.958, 5.842, -8.99], [5.88, 3.904, -7.727], [5.879, 7.848, -7.658], [5.88, 11.747, -7.636], [1.959, 7.838, -7.634], [1.959, 3.91, -7.588], [1.959, 0.023, -7.584], [3.928, -0.002, -6.231], [3.948, 3.918, -6.256], [3.922, 7.844, -6.248], [-0.01, -0.002, -6.231], [-0.03, 3.918, -6.256], [-0.004, 7.844, -6.248], [3.921, 1.96, -4.852], [3.921, 5.881, -4.852], [3.921, 9.802, -4.852], [0.0, 1.96, -4.852], [0.0, 5.881, -4.852], [0.0, 9.802, -4.852], [5.881, 9.802, -3.465], [5.881, 1.96, -3.465], [5.881, 5.881, -3.465], [1.96, 9.802, -3.465], [1.96, 1.96, -3.465], [1.96, 5.881, -3.465], [5.881, 0.0, -2.079], [5.881, 3.921, -2.079], [5.881, 7.841, -2.079], [1.96, 0.0, -2.079], [1.96, 3.921, -2.079], [1.96, 7.841, -2.079], [0.0, 7.841, -0.693], [0.0, 0.0, -0.693], [0.0, 3.921, -0.693], [3.921, 7.841, -0.693], [3.921, 0.0, -0.693], [3.921, 3.921, -0.693], [0.0, 9.802, 0.693], [0.0, 1.96, 0.693], [0.0, 5.881, 0.693], [3.921, 9.802, 0.693], [3.921, 1.96, 0.693], [3.921, 5.881, 0.693], [1.96, 5.881, 2.079], [1.96, 9.802, 2.079], [1.96, 1.96, 2.079], [5.881, 5.881, 2.079], [5.881, 9.802, 2.079], [5.881, 1.96, 2.079], [1.96, 7.841, 3.465], [1.96, 0.0, 3.465], [1.96, 3.921, 3.465], [5.881, 7.841, 3.465], [5.881, 0.0, 3.465], [5.881, 3.921, 3.465], [3.921, 3.921, 4.852], [3.921, 7.841, 4.852], [3.921, 0.0, 4.852], [7.841, 3.921, 4.852], [7.841, 7.841, 4.852], [7.841, 0.0, 4.852], [3.92, 5.875, 6.254], [3.895, 9.804, 6.245], [3.912, 1.966, 6.236], [7.844, 5.875, 6.254], [7.868, 9.804, 6.244], [7.852, 1.966, 6.236], [5.882, 9.816, 7.577], [5.881, 1.952, 7.595], [5.882, 5.869, 7.647], [1.961, 1.992, 7.645], [1.961, 5.861, 7.663], [1.961, 9.818, 7.698], [5.883, 7.885, 8.971], [5.883, 11.756, 8.968], [5.882, 3.876, 9.02], [1.963, 7.809, 9.066], [1.963, 0.071, 9.068], [1.962, 3.916, 9.111], [3.953, 7.895, 10.42], [7.814, 7.896, 10.42], [3.962, 0.048, 10.404], [7.805, 0.047, 10.404], [3.956, 3.864, 10.481], [7.81, 3.864, 10.481], [4.639, 5.914, 11.574], [7.13, 5.914, 11.571], [3.945, 9.868, 11.776], [7.82, 9.869, 11.776], [4.585, 1.87, 11.864], [7.181, 1.87, 11.865], [3.962, 3.98, 12.83], [7.805, 3.98, 12.832], [1.961, 9.73, 13.094], [5.884, 9.701, 13.132], [1.96, 0.293, 13.999], [5.884, 0.211, 14.119], [3.926, 6.184, 14.218], [-0.001, 6.186, 14.214], [7.811, 1.858, 14.263], [3.954, 1.856, 14.26], [1.963, 3.513, 14.395], [1.961, 7.739, 14.575], [5.884, 7.77, 14.631], [5.882, 3.545, 14.55], [0.02, 9.327, 14.683], [3.905, 9.323, 14.675], [3.884, 11.578, 15.792], [0.039, 11.583, 15.8], [5.882, 5.7, 15.892], [1.964, 5.658, 15.851], [7.844, 2.071, 16.921], [3.921, 2.072, 16.906], [1.96, 7.907, 17.149], [5.884, 7.922, 17.187], [1.96, 3.67, 17.224], [5.884, 3.681, 17.262], [3.922, 9.559, 17.358], [0.002, 9.563, 17.368], [7.849, 5.302, 17.543], [3.917, 5.296, 17.55], [1.964, 11.178, 17.466], [5.88, 11.185, 17.456], [3.914, 7.508, 18.828], [7.854, 7.515, 18.827], [5.872, 1.651, 18.628], [1.972, 1.657, 18.626], [1.971, 3.871, 19.9], [5.873, 3.864, 19.903], [3.922, 9.75, 19.993], [7.845, 9.744, 20.002], [3.925, 5.5, 20.238], [-0.001, 5.485, 20.181], [5.882, 11.366, 20.094], [1.965, 11.37, 20.1], [1.966, 7.102, 20.54], [5.88, 7.104, 20.527], [3.925, 1.257, 20.311], [7.842, 1.238, 20.269]]}}, {"contact_face": "(10-11)", "contact_strains_percent": [5.1, 0.8], "area_angstrom2": 76.9, "formula": "Ge43Ni26Sb24Si40", "electron_barrier_eV": 0.84, "hole_barrier_eV": 0.19, "interface_energy_J_per_m2": 0.84, "rough_electron_barriers_at_the_semiconductors_upper_and_lower_faces_from_the_field_in_its_middle_eV": [0.77, 0.91], "k_mesh": [4, 4, 1], "largest_force_eV_per_angstrom": 0.04, "relaxation_settled": true, "thickest_mixed_layer_angstrom": 0.0, "contact_atoms": 50, "contact_atoms_over_3.6_angstrom_from_the_semiconductors": 27, "structure_from_the_learned_potential": {"lattice_angstrom": [[3.921, 7.841, 0.0], [-7.841, 3.921, 0.0], [0.506, 1.11, 34.616]], "species": ["Ni", "Ni", "Ni", "Sb", "Sb", "Sb", "Ni", "Ni", "Sb", "Ni", "Sb", "Sb", "Ni", "Ni", "Ge", "Ge", "Ge", "Ge", "Si", "Si", "Si", "Si", "Si", "Ge", "Ge", "Ge", "Ge", "Ge", "Si", "Si", "Si", "Si", "Si", "Ge", "Ge", "Ge", "Ge", "Ge", "Si", "Si", "Si", "Si", "Si", "Ge", "Ge", "Ge", "Ge", "Ge", "Si", "Si", "Si", "Si", "Si", "Ge", "Ge", "Ge", "Ge", "Ge", "Si", "Si", "Si", "Si", "Si", "Ge", "Ge", "Ge", "Ge", "Ge", "Si", "Si", "Si", "Si", "Si", "Ge", "Ge", "Ge", "Ge", "Ge", "Si", "Si", "Si", "Si", "Si", "Ge", "Ge", "Ge", "Ge", "Ge", "Si", "Si", "Si", "Si", "Si", "Ge", "Ge", "Ge", "Ge", "Ni", "Ni", "Ni", "Ni", "Sb", "Sb", "Sb", "Ni", "Sb", "Ni", "Sb", "Sb", "Ni", "Ni", "Ni", "Sb", "Sb", "Sb", "Ni", "Ni", "Ni", "Sb", "Sb", "Sb", "Ni", "Ni", "Ni", "Sb", "Sb", "Sb", "Ni", "Ni", "Ni", "Sb", "Sb", "Sb"], "cartesian_positions_angstrom": [[-4.818, 9.669, -13.937], [-0.925, 4.431, -13.902], [-4.834, 3.215, -13.835], [-5.667, 5.443, -12.673], [-1.692, 6.705, -12.656], [2.221, 7.983, -12.635], [-0.29, 2.383, -12.548], [-0.264, 8.86, -12.482], [-2.769, 9.882, -12.39], [-4.162, 7.613, -12.339], [1.225, 4.716, -12.345], [-2.83, 3.223, -12.248], [-0.996, 4.553, -11.207], [0.188, 6.694, -10.702], [-0.159, 2.424, -10.273], [-3.945, 6.562, -10.234], [0.011, 9.052, -10.175], [-3.945, 9.163, -10.077], [-1.702, 5.863, -9.375], [1.754, 6.022, -9.187], [-5.96, 6.006, -9.021], [-1.921, 9.68, -8.901], [-2.016, 1.914, -8.893], [-1.999, 4.009, -7.715], [1.868, 4.05, -7.65], [-5.868, 3.95, -7.69], [-1.897, 7.697, -7.6], [2.04, 7.796, -7.569], [0.045, 7.817, -6.22], [-3.915, 3.95, -6.27], [-3.94, 7.836, -6.282], [0.06, -0.007, -6.224], [-0.069, 3.938, -6.253], [-3.921, 1.96, -4.852], [-3.921, 5.881, -4.852], [-3.921, 9.802, -4.852], [0.0, 1.96, -4.852], [0.0, 5.881, -4.852], [1.96, 5.881, -3.465], [-1.96, 1.96, -3.465], [-1.96, 5.881, -3.465], [-1.96, 9.802, -3.465], [-5.881, 5.881, -3.465], [1.96, 7.841, -2.079], [-1.96, 3.921, -2.079], [-1.96, 7.841, -2.079], [-5.881, 3.921, -2.079], [1.96, 3.921, -2.079], [-3.921, 7.841, -0.693], [0.0, 0.0, -0.693], [0.0, 3.921, -0.693], [0.0, 7.841, -0.693], [-3.921, 3.921, -0.693], [-3.921, 9.802, 0.693], [0.0, 1.96, 0.693], [0.0, 5.881, 0.693], [-3.921, 1.96, 0.693], [-3.921, 5.881, 0.693], [-1.96, 5.881, 2.079], [-1.96, 9.802, 2.079], [-5.881, 5.881, 2.079], [1.96, 5.881, 2.079], [-1.96, 1.96, 2.079], [-1.96, 7.841, 3.465], [-5.881, 3.921, 3.465], [1.96, 3.921, 3.465], [1.96, 7.841, 3.465], [-1.96, 3.921, 3.465], [0.0, 3.921, 4.852], [0.0, 7.841, 4.852], [-3.921, 3.921, 4.852], [-3.921, 7.841, 4.852], [0.0, 0.0, 4.852], [0.013, 5.863, 6.236], [-3.873, 1.972, 6.228], [-3.938, 5.881, 6.265], [-3.938, 9.796, 6.243], [-0.029, 1.966, 6.256], [-1.926, 9.816, 7.545], [-1.94, 5.789, 7.621], [-5.932, 5.972, 7.656], [1.948, 5.87, 7.675], [-1.964, 1.935, 7.71], [-1.856, 7.821, 8.843], [-5.926, 3.95, 8.906], [1.858, 7.802, 9.106], [-1.888, 3.876, 9.155], [1.861, 3.972, 9.176], [-3.8, 7.867, 10.183], [-4.008, 3.99, 10.335], [-3.941, 11.684, 10.357], [-0.124, 7.624, 10.534], [-0.047, 4.231, 10.797], [-3.021, 5.998, 11.408], [-0.571, 9.836, 11.542], [-3.14, 9.645, 11.565], [-6.93, 5.607, 11.76], [-0.68, 6.024, 12.117], [-4.632, 4.751, 12.553], [3.497, 7.458, 12.597], [0.125, 3.615, 12.996], [-1.432, 1.637, 13.647], [-5.173, 7.001, 13.703], [-1.315, 8.075, 13.754], [-3.865, 2.518, 13.775], [1.521, 6.232, 13.753], [-3.739, 9.19, 13.846], [-2.348, 4.774, 13.941], [-6.247, 3.592, 14.149], [0.725, 2.035, 15.199], [0.738, 8.422, 15.3], [-3.142, 7.162, 15.338], [-3.901, 2.856, 16.39], [0.033, 4.165, 16.363], [-3.892, 9.412, 16.422], [-2.424, 5.077, 16.537], [1.448, 6.337, 16.44], [-6.385, 3.854, 16.638], [-4.97, 6.077, 16.793], [-1.038, 7.347, 16.834], [-1.049, 0.835, 16.768], [-1.781, 9.619, 18.0], [-1.8, 3.081, 17.975], [2.121, 4.412, 17.988], [-2.525, 5.31, 19.166], [1.385, 6.64, 19.127], [-6.442, 4.061, 19.167], [-1.099, 7.58, 19.384], [-1.134, 1.057, 19.364], [-5.01, 6.317, 19.364], [-3.595, 8.511, 19.616], [-3.6, 1.995, 19.587], [0.306, 3.296, 19.534]]}, "structure_relaxed_in_r2scan": {"lattice_angstrom": [[3.921, 7.841, 0.0], [-7.841, 3.921, 0.0], [0.533, 1.034, 34.622]], "species": ["Ni", "Ni", "Ni", "Sb", "Sb", "Sb", "Ni", "Ni", "Sb", "Ni", "Sb", "Sb", "Ni", "Ni", "Ge", "Ge", "Ge", "Ge", "Si", "Si", "Si", "Si", "Si", "Ge", "Ge", "Ge", "Ge", "Ge", "Si", "Si", "Si", "Si", "Si", "Ge", "Ge", "Ge", "Ge", "Ge", "Si", "Si", "Si", "Si", "Si", "Ge", "Ge", "Ge", "Ge", "Ge", "Si", "Si", "Si", "Si", "Si", "Ge", "Ge", "Ge", "Ge", "Ge", "Si", "Si", "Si", "Si", "Si", "Ge", "Ge", "Ge", "Ge", "Ge", "Si", "Si", "Si", "Si", "Si", "Ge", "Ge", "Ge", "Ge", "Ge", "Si", "Si", "Si", "Si", "Si", "Ge", "Ge", "Ge", "Ge", "Ge", "Si", "Si", "Si", "Si", "Si", "Ge", "Ge", "Ge", "Ge", "Ni", "Ni", "Ni", "Ni", "Sb", "Sb", "Sb", "Ni", "Sb", "Ni", "Sb", "Sb", "Ni", "Ni", "Ni", "Sb", "Sb", "Sb", "Ni", "Ni", "Ni", "Sb", "Sb", "Sb", "Ni", "Ni", "Ni", "Sb", "Sb", "Sb", "Ni", "Ni", "Ni", "Sb", "Sb", "Sb"], "cartesian_positions_angstrom": [[-4.818, 9.685, -13.928], [-0.932, 4.457, -13.889], [-4.843, 3.225, -13.821], [-5.679, 5.426, -12.642], [-1.708, 6.682, -12.619], [2.189, 7.945, -12.588], [-0.355, 2.33, -12.562], [-0.289, 8.846, -12.502], [-2.781, 9.882, -12.365], [-4.175, 7.615, -12.29], [1.227, 4.703, -12.321], [-2.87, 3.223, -12.186], [-0.994, 4.532, -11.218], [0.169, 6.684, -10.7], [-0.143, 2.432, -10.267], [-3.92, 6.561, -10.181], [0.017, 9.031, -10.162], [-3.953, 9.155, -10.045], [-1.688, 5.866, -9.352], [1.752, 6.042, -9.172], [-5.95, 5.985, -9.016], [-1.916, 9.688, -8.894], [-2.003, 1.913, -8.885], [-1.992, 4.014, -7.709], [1.869, 4.054, -7.655], [-5.871, 3.945, -7.68], [-1.889, 7.691, -7.596], [2.042, 7.801, -7.552], [0.05, 7.82, -6.208], [-3.916, 3.946, -6.265], [-3.936, 7.836, -6.279], [0.061, -0.006, -6.214], [-0.061, 3.933, -6.246], [-3.921, 1.96, -4.852], [-3.921, 5.881, -4.852], [-3.921, 9.802, -4.852], [0.0, 1.96, -4.852], [0.0, 5.881, -4.852], [1.96, 5.881, -3.465], [-1.96, 1.96, -3.465], [-1.96, 5.881, -3.465], [-1.96, 9.802, -3.465], [-5.881, 5.881, -3.465], [1.96, 7.841, -2.079], [-1.96, 3.921, -2.079], [-1.96, 7.841, -2.079], [-5.881, 3.921, -2.079], [1.96, 3.921, -2.079], [-3.921, 7.841, -0.693], [0.0, 0.0, -0.693], [0.0, 3.921, -0.693], [0.0, 7.841, -0.693], [-3.921, 3.921, -0.693], [-3.921, 9.802, 0.693], [0.0, 1.96, 0.693], [0.0, 5.881, 0.693], [-3.921, 1.96, 0.693], [-3.921, 5.881, 0.693], [-1.96, 5.881, 2.079], [-1.96, 9.802, 2.079], [-5.881, 5.881, 2.079], [1.96, 5.881, 2.079], [-1.96, 1.96, 2.079], [-1.96, 7.841, 3.465], [-5.881, 3.921, 3.465], [1.96, 3.921, 3.465], [1.96, 7.841, 3.465], [-1.96, 3.921, 3.465], [0.0, 3.921, 4.852], [0.0, 7.841, 4.852], [-3.921, 3.921, 4.852], [-3.921, 7.841, 4.852], [0.0, 0.0, 4.852], [0.016, 5.863, 6.232], [-3.875, 1.975, 6.22], [-3.942, 5.881, 6.261], [-3.934, 9.795, 6.243], [-0.032, 1.966, 6.247], [-1.921, 9.815, 7.54], [-1.94, 5.799, 7.603], [-5.939, 5.963, 7.646], [1.953, 5.868, 7.665], [-1.969, 1.938, 7.691], [-1.841, 7.822, 8.836], [-5.925, 3.948, 8.904], [1.856, 7.806, 9.089], [-1.887, 3.885, 9.132], [1.85, 3.963, 9.169], [-3.8, 7.882, 10.168], [-4.007, 3.996, 10.322], [-3.948, 11.686, 10.339], [-0.11, 7.621, 10.527], [-0.066, 4.266, 10.769], [-3.02, 6.009, 11.4], [-0.54, 9.833, 11.515], [-3.111, 9.647, 11.577], [-6.912, 5.622, 11.72], [-0.696, 6.046, 12.12], [-4.646, 4.78, 12.542], [3.512, 7.479, 12.588], [0.094, 3.623, 12.972], [-1.468, 1.654, 13.591], [-5.179, 7.05, 13.664], [-1.316, 8.092, 13.724], [-3.886, 2.536, 13.772], [1.508, 6.27, 13.739], [-3.723, 9.236, 13.876], [-2.343, 4.779, 13.91], [-6.248, 3.635, 14.143], [0.742, 2.018, 15.164], [0.759, 8.456, 15.306], [-3.155, 7.184, 15.329], [-3.912, 2.857, 16.382], [0.041, 4.138, 16.377], [-3.89, 9.407, 16.443], [-2.421, 5.067, 16.502], [1.448, 6.335, 16.42], [-6.386, 3.853, 16.655], [-4.946, 6.076, 16.807], [-1.033, 7.345, 16.827], [-1.038, 0.833, 16.765], [-1.776, 9.608, 18.003], [-1.805, 3.074, 17.972], [2.116, 4.416, 18.004], [-2.525, 5.284, 19.171], [1.378, 6.626, 19.162], [-6.445, 4.047, 19.196], [-1.093, 7.572, 19.414], [-1.155, 1.043, 19.393], [-5.012, 6.29, 19.396], [-3.587, 8.475, 19.625], [-3.597, 1.98, 19.583], [0.303, 3.259, 19.526]]}}], "notes_on_the_results": {"notes": ["at hole barriers under 0.13 eV the Fermi level is inside r²SCAN's own valence band, whose holes may hold the barrier up", "the search could add or remove atoms at the chemical potentials given, as if from a reservoir, and the interface energy includes what that gained; had the two crystals been their only source, with pure elements left over, the same cells would give 0.83 J/m², or less if those elements reacted in turn"]}, "run_times": ["structure search with the learned potential PET-MAD, 2 runs (133 to 176 atoms): 990 to 1,118 s each on 16 vCPUs (AMD EPYC).", "r²SCAN relaxation in our DFT code, 2 runs (133 to 176 atoms): 236 to 338 s each on 16 vCPUs (AMD EPYC).", "r²SCAN single point in our DFT code (176 atoms): 970 s on 16 vCPUs (AMD EPYC).", "r²SCAN single point in our DFT code (133 atoms): 176 s on 16 vCPUs (AMD EPYC)."]}